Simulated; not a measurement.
{"formula": "AuScOSe", "space_group": "P222_1", "property": "orbital make-up of the electronic states", "method": {"name": "r²SCAN, with Löwdin's projections of the states", "program": "our DFT code", "known_error": "In our tests on 61 crystals, our DFT code and VASP agreed within 0.05 eV on a centre and 1 point on a share nine times in ten, but another choice of orbitals often changes a share by 10 to 60% of itself, and typically moves a centre by 0.1 eV, or by 0.3 for an early metal's d and 0.7 for a metal's p."}, "notes": ["Our DFT code projects the states on free atoms' orbitals, made orthogonal by Löwdin's method, and our own script averages over energy, so counts and shares are approximate.", "A shell's centre is the mean energy of the middle 80% of its filled states, over all its element's atoms, and its marks are the means around their 10% and 90% points. Its count includes its share of the bonds, so a formally empty shell has one too.", "What a shell has below the lowest energy that is counted, as in the 2s bands of N, O and F, is left out, so its count can be short.", "Energies are from the valence-band top, and states are counted down to −12 eV. A shell may have gaps between its marks, so its centre is a mean and needn't be a level. Weight in a distant band can pull a mark far out, and the centre too.", "The shares of the highest filled and the lowest empty state are means over any states that are degenerate with them. Those within 0.3 eV can differ, since a flatter band nearby can outweigh that state.", "The rest of the states lies in shells that aren't named, such as most elements' outer s, or in no orbital, as between the atoms. Most metals' empty p shells aren't projected on, so their neighbours' counts and shares take in part of that weight.", "The d shell of Sc is wide enough to take in part of the neighbours' states, so its weight in the filled states can be too high.", "These states are calculated without spin–orbit coupling, which would split Au 5d and Se 4p.", "The remaining notes are on the crystal's structure and ground state.", "In our tests on compounds of Rh, Ir, Pd, Pt or Au with oxygen or a halogen, the gap in r²SCAN was typically 30 to 50% narrower than HSE06's, which may itself be too wide."], "structure": {"cell": {"a": 5.471, "b": 10.608, "c": 5.463}, "sites": [["Au", "2a", 0.333, 0, 0], ["Au", "2c", 0, 0.2347, 0.25], ["Sc", "2c", 0, 0.5842, 0.25], ["Sc", "2d", 0.5, 0.4145, 0.25], ["O", "2b", 0.2469, 0.5, 0], ["O", "2b", 0.7471, 0.5, 0], ["Se", "4e", 0.3123, 0.2266, 0.9472]], "relaxed_in": "r²SCAN", "starting_structure": "a calculated one from the Open Quantum Materials Database"}, "values": {"filled_shells": {"Au 5d": {"electrons_per_atom": 9.6, "centre_eV": -3.25, "lower_mark_eV": -5.0, "upper_mark_eV": -1.7}, "Sc 3d": {"electrons_per_atom": 1.3, "centre_eV": -4.19, "lower_mark_eV": -5.9, "upper_mark_eV": -1.2}, "O 2p": {"electrons_per_atom": 5.0, "centre_eV": -4.58, "lower_mark_eV": -5.9, "upper_mark_eV": -3.0}, "Se 4p": {"electrons_per_atom": 4.6, "centre_eV": -2.92, "lower_mark_eV": -5.9, "upper_mark_eV": -0.7}}, "shares_within_0.3_eV_of_the_valence_band_top_percent": {"Se 4p": 61, "Au 5d": 21, "Sc 3d": 8, "O 2p": 2, "the rest": 7}, "shares_within_0.3_eV_of_the_conduction_band_bottom_percent": {"Sc 3d": 65, "Se 4p": 4, "Au 5d": 2, "O 2p": 2, "the rest": 27}, "shares_of_the_highest_filled_state_percent": {"Se 4p": 70, "Au 5d": 16, "Sc 3d": 7, "O 2p": 3, "the rest": 3}, "shares_of_the_lowest_empty_state_percent": {"Sc 3d": 64, "Au 5d": 1, "O 2p": 1, "Se 4p": 1, "the rest": 33}}, "ground_state": {"method": "r²SCAN", "program": "our DFT code", "energy_above_hull_meV_per_atom": 104, "magnetic_order": "none"}, "notes_on_the_results": {"notes": ["The remaining notes are on the crystal's structure and ground state.", "The crystal's relaxation began in space group P2_1 with 16 atoms in the primitive cell, and ended within 0.03 Å of the higher symmetry of space group P222_1."]}, "run_times": {"this_property": ["Our DFT code, r²SCAN single point with density of states (16 atoms, 75 k-points, 600-point k-mesh for the density of states): 84 s on 16 vCPUs (AMD EPYC)."]}}